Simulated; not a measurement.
{"formula": "Fe7C3", "space_group": "Pnma", "property": "the elastic constants, and the bulk, shear and Young's moduli", "method": {"name": "small strains, starting from the crystal as relaxed in LDA", "program": "our DFT code", "run_in": "LDA", "as_run": ["Our DFT code strained the relaxed crystal, in LDA."], "in_general": "The cell is strained slightly along each independent direction, its atoms are relaxed, and the elastic constants are read from the stresses, in the ground state's own method and magnetic order. The moduli are Hill's means for a dense polycrystal at 0 K. They say how a perfect crystal gives at first, and nothing of when it yields or breaks. Our DFT code, VASP or ABINIT gives the forces and stresses, and our own scripts fit the constants to them. Outside our DFT code they also relax the atoms, and they correct VASP's stress for its cutoff."}, "notes": ["Our DFT code strained the relaxed crystal, in LDA."], "caution": "Some of these results are doubtful; see the notes after them.", "structure": {"cell": {"a": 4.393, "b": 6.653, "c": 11.385}, "sites": [["Fe", "4c", 0.0766, 0.25, 0.1261], ["Fe", "4c", 0.2765, 0.25, 0.9106], ["Fe", "4c", 0.2998, 0.25, 0.7004], ["Fe", "8d", 0.0571, 0.064, 0.308], ["Fe", "8d", 0.2504, 0.5643, 0.0158], ["C", "4c", 0.4683, 0.25, 0.0603], ["C", "8d", 0.0448, 0.0274, 0.8542]], "relaxed_in": "LDA", "starting_structure": "a calculated one from the Materials Project"}, "values": {"bulk_modulus_in_GPa": 289, "shear_modulus_in_GPa": 110, "Young's_modulus_in_GPa": 292}, "notes_on_the_results": {"notes": ["Elastic constants in GPa (atoms relaxed under strains of about 2%, x along a and y in the plane of a and b): C₁₁ = 389, C₁₂ = 198, C₁₃ = 222, C₂₂ = 493, C₂₃ = 204, C₃₃ = 483, C₄₄ = 136, C₅₅ = 122, C₆₆ = 65.7.", "A polycrystal, by Hill's mean: bulk modulus 289 GPa, shear modulus 110 GPa, Young's modulus 292 GPa, Poisson's ratio 0.33.", "A strain moves atoms by up to 0.08 Å, so a constant may depend on the strain's size."]}, "run_times": {"this_calculation": ["Our DFT code, LDA relaxation in a fixed cell for the elastic constants, 7 runs (40 atoms, 308 k-points, spin-polarised): from 6.2 min (4 steps) to 46 min (6 steps) on 16 vCPUs, summing to 2.6 h.", "Our DFT code, LDA single point for the elastic constants (40 atoms, 308 k-points, spin-polarised): 2.6 min on 16 vCPUs (AMD EPYC).", "Together these used 42 vCPU-hours."]}}